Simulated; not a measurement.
{"formula": "K3ZnNi2F9", "space_group": "P-3m1", "property": "magnetic ground state among collinear orders", "method": {"name": "r²SCAN+U (U = 2.4 eV on Ni)", "program": "dft", "known_error": "On oxides and halides with a U in our tests, it told rightly whether a magnet has a net moment or is an antiferromagnet in 158 of 184, missed measured ordered moments by 0.3 μB on average, and gave an order to 10 of 11 that really have none. Its competing phases and elements may have used any of our builds. Put on one zero, their energies agreed within 0.13 meV per atom in nine of ten, but about one magnetic run in fifty ended in another state."}, "notes": ["The moments are spins alone, and a site's is that within a sphere whose radius is about 0.4 of its atom's shortest bond.", "In our tests on five chlorides and bromides, the gap in r²SCAN with a U was up to 1.5 eV too narrow. We have tested no fluoride, whose gap may be several eV too narrow."], "caution": "Some of these results are doubtful; see the notes after them.", "values": {"magnetic_order": "antiferromagnetic", "kind_of_order_is_decided_in_this_method": true, "net_moment_μB_per_formula_unit": 0.0, "site_moments_μB": {"Ni": [1.74, -1.74]}, "list_of_orders": [{"order": "the ground state's order (spins opposed in all of the Ni–Ni pairs at 4.02 Å and 1/3 at 5.69 Å)", "energy_meV_per_magnetic_atom": -37}, {"order": "spins opposed in all of the Ni–Ni pairs at 4.02 Å and none at 5.69 Å", "energy_meV_per_magnetic_atom": -36}, {"order": "spins opposed in 2/3 of the Ni–Ni pairs at 4.02 Å and 2/3 at 5.69 Å", "energy_meV_per_magnetic_atom": -26}, {"order": "spins opposed in 2/3 of the Ni–Ni pairs at 4.02 Å and 5/9 at 5.69 Å", "energy_meV_per_magnetic_atom": -26}, {"order": "parallel spins", "energy_meV_per_magnetic_atom": 0}]}, "structure": {"cell": {"a": 5.691, "c": 6.97}, "sites": [["K", "1a", 0, 0, 0], ["K", "2d", "1/3", "2/3", 0.3319], ["Zn", "1b", 0, 0, 0.5], ["Ni", "2d", "1/3", "2/3", 0.8337], ["F", "3e", 0.5, 0, 0], ["F", "6i", 0.1674, 0.8326, 0.6675]], "relaxed_in": "r²SCAN+U (U = 2.4 eV on Ni)", "starting_structure": "a calculated one from the Alexandria database"}, "ground_state": {"method": "r²SCAN+U", "program": "dft", "energy_above_hull_meV_per_atom": 2}, "notes_on_the_results": {"notes": ["By their coarse meshes of k-points, the list's energies can be several meV off.", "Spins are opposed in all of the Ni–Ni pairs at 4.02 Å and in 1/3 at 5.69 Å. The spins form alternating (001) layers, 2.3 to 4.7 Å apart. The pairs that F bridges at over 140° are Ni–F–Ni at 4.02 Å (180°), all opposed.", "This is the lowest state found from nine collinear starts. The list's distances and energies, per Ni, are from rougher runs with fewer k-points, on the structure relaxed from parallel spins. With the full k-points, and relaxed only where that promised a gain, this state lies 37 meV per Ni below parallel spins. Relaxing this order promised next to no gain, so its structure is the one to which the parallel start relaxed. In rougher runs, whose k-points may differ, another magnetic order lies only 1.3 meV per Ni above the one that is given, and has a gap in r²SCAN+U that is about 0.4 eV narrower. The list leaves out further states, from −14.2 up."]}}